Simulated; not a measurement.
{"formula": "RbSb2Cl7", "space_group": "P-1", "property": "Mössbauer parameters", "of": {"nucleus": "121Sb"}, "method": {"name": "r²SCAN+rVV10", "program": "dft", "known_error": "In our tests its isomer shifts missed 16 measured ones by 0.5 mm/s on average, and its quadrupole couplings missed 83 measured ones of various elements, three of them Sb's, by 10% in the median."}, "notes": ["The parameters are for atoms at rest. Velocities are for the γ ray of 37.13 keV. The coupling is eQVzz, for the ground level's tabulated quadrupole moment Q of −543 mb (Stone, IAEA, INDC(NDS)-0833, 2021). A site's number counts its element's sites in the structure's order.", "The isomer shift is against InSb, from the density at the nucleus by a straight line that is fitted to the measured shifts of 16 sites. In our tests that line put InSb itself at +0.47 mm/s, and not at zero. How well it ranks similar crystals hasn't been tested.", "Spin–orbit coupling is left out, which can move the gradients at and beside Sb. In our tests it moved some heavy elements' by next to nothing, and Bi's in Bi₂Se₃ by over half.", "The remaining notes are on the crystal's structure and ground state.", "The gap of a halide in r²SCAN+rVV10 is typically 25 to 35% too narrow, by our tests."], "values": {"sites": {"Sb1": {"isomer_shift_mm_per_s": -7.97, "quadrupole_coupling_mm_per_s": 7.85, "Vzz_1e21_V_per_m2": -17.9, "asymmetry": 0.21, "Vzz_axis": "at 44° to its shortest bond (to Cl)"}, "Sb2": {"isomer_shift_mm_per_s": -7.83, "quadrupole_coupling_mm_per_s": 7.91, "Vzz_1e21_V_per_m2": -18.0, "asymmetry": 0.25, "Vzz_axis": "at 43° to its shortest bond (to Cl)"}}, "mean_isomer_shift_mm_per_s": -7.9}, "structure": {"cell": {"a": 6.873, "b": 8.956, "c": 10.58, "alpha": 76.93, "beta": 74.68, "gamma": 72.79}, "sites": [["Rb", "2i", 0.0839, 0.1761, 0.1449], ["Sb", "2i", 0.292, 0.6405, 0.1565], ["Sb", "2i", 0.4697, 0.2554, 0.5031], ["Cl", "2i", 0.083, 0.2563, 0.8075], ["Cl", "2i", 0.255, 0.5007, 0.9866], ["Cl", "2i", 0.2103, 0.3504, 0.3464], ["Cl", "2i", 0.2477, 0.8431, 0.344], ["Cl", "2i", 0.3145, 0.945, 0.6302], ["Cl", "2i", 0.3271, 0.5651, 0.6384], ["Cl", "2i", 0.3405, 0.8667, 0.982]], "relaxed_in": "r²SCAN+rVV10", "starting_structure": "a guess, made by putting other elements into another crystal's structure, and relaxing or resizing it with learned potentials"}, "ground_state": {"method": "r²SCAN+rVV10", "program": "dft", "energy_above_hull_meV_per_atom": 0, "magnetic_order": "none"}, "notes_on_the_results": {"notes": ["By Löwdin's projections, Sb1's valence shell holds 1.89 s and 2.00 p electrons, of which the p orbital along the axis of Vzz holds 0.76 electrons, and the two across it 0.62 each on average; Sb2's valence shell holds 1.89 s and 2.00 p electrons, of which the p orbital along the axis of Vzz holds 0.75 electrons, and the two across it 0.62 each on average. These counts move charge from anions to cations, so they compare only between sites with like neighbours, and to about 0.03 electron. In our tests an imbalance of under 0.2 electron followed the gradient poorly. In a few test crystals an s electron was worth about −19 mm/s of shift, and a p electron +1."]}, "run_times": {"this_property": ["r²SCAN+rVV10 single point with electric field gradients (20 atoms, 72 k-points): 29 s on 16 vCPUs (Intel Xeon).", "r²SCAN+rVV10 single point (20 atoms, 72 k-points): 37 s on 16 vCPUs (Intel Xeon).", "Together these used 18 vCPU-minutes."]}}